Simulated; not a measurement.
{"series": "recombinative desorption, as the reaction changes (crystal: Ge; face: (111); cover of the other sites: H; site: two neighbouring top atoms; site's atoms: Ge and Sn)", "what_changes": "the reaction", "about": "These values are gathered from the members' own records, and the series may have further members that aren't given here. A pair of members is compared in the methods that have both. The methods disagree on it if two put it in opposite orders, each by more than any stated margin, and it's otherwise too close to tell if one is within that margin. Signs are counted likewise. A percentage is null where the mean size is within the margin. Agreement between methods doesn't show that they're right.", "quantities": [{"quantity": "the barrier from the lowest earlier minimum on the surface to the saddle, in eV", "methods_and_checks": ["Plane-wave PAW DFT on slabs in the DFT code, with no zero-point terms. A learned potential proposed the structures, r²SCAN+rVV10 converged them, and any other method is a single point on those. This sort of step missed our check against measurements. Against 6 measured barriers to the desorption of H₂ from Si, Ge and diamond, and of HCl and HBr from Ge, with zero-point terms added and the lowest of our mechanisms for each, r²SCAN+rVV10 was off by 0.33 eV on average (15% of their mean size), and too high in 4. On the same structures the error was 0.34 eV (15%) in HSE06-D3(BJ), 0.43 eV (19%) in rev-vdW-DF2, 0.49 eV (21%) in RPBE. Of 8 differences over 0.3 eV between those cases, r²SCAN+rVV10 had the right sign in 8, and was off by 0.63 eV (39%) on average. Most of the references rest on desorption peaks with an assumed prefactor, and are uncertain by about 15%. The largest misses, on diamond, are each for one mechanism. RPBE has no dispersion term, so can put a state that dispersion binds, as it does a large adsorbed molecule, far too high. The methods' agreement is therefore also counted without it."], "members": [{"member": "Br* + H* → HBr(g), at two neighbouring top atoms (Ge–Br and Sn–H)", "note": "The path rises with no saddle."}, {"member": "CH₃* + H* → CH₄(g), at two neighbouring top atoms (Ge–CH₃ and Sn–H)", "r²SCAN+rVV10": 2.28, "HSE06-D3(BJ)": 2.42, "rev-vdW-DF2": 1.98, "RPBE": 2.06}, {"member": "Cl* + H* → HCl(g), at two neighbouring top atoms (Ge–Cl and Sn–H)", "note": "The path rises with no saddle."}, {"member": "F* + H* → HF(g), at two neighbouring top atoms (Ge–F and Sn–H)", "r²SCAN+rVV10": 1.56, "HSE06-D3(BJ)": 1.68, "rev-vdW-DF2": 1.27, "RPBE": 1.36}, {"member": "H* + H* → H₂(g), at two neighbouring top atoms (Ge–H and Sn–H)", "r²SCAN+rVV10": 1.43, "HSE06-D3(BJ)": 1.59, "rev-vdW-DF2": 1.15, "RPBE": 1.23}, {"member": "I* + H* → HI(g), at two neighbouring top atoms (Ge–I and Sn–H)", "note": "The path rises with no saddle."}], "agreement": {"margin": 0.03, "all methods but RPBE": {"on_each_member's_sign": {"agree": 3, "disagree": 0}, "on_each_pair's_order": {"agree": 3, "disagree": 0}}, "all methods": {"on_each_member's_sign": {"agree": 3, "disagree": 0}, "on_each_pair's_order": {"agree": 3, "disagree": 0}}, "HSE06-D3(BJ) against r²SCAN+rVV10": {"on_each_member's_sign": {"agree": 3, "disagree": 0}, "on_each_pair's_order": {"agree": 3, "disagree": 0}, "mean_difference": 0.14, "mean_absolute_difference_as_percent_of_the_mean_size": 8.0, "mean_absolute_difference_in_changes_between_members_as_percent_of_their_mean_size": 4.7}, "rev-vdW-DF2 against r²SCAN+rVV10": {"on_each_member's_sign": {"agree": 3, "disagree": 0}, "on_each_pair's_order": {"agree": 3, "disagree": 0}, "mean_difference": -0.29, "mean_absolute_difference_as_percent_of_the_mean_size": 16.5, "mean_absolute_difference_in_changes_between_members_as_percent_of_their_mean_size": 2.4}, "RPBE against r²SCAN+rVV10": {"on_each_member's_sign": {"agree": 3, "disagree": 0}, "on_each_pair's_order": {"agree": 3, "disagree": 0}, "mean_difference": -0.207, "mean_absolute_difference_as_percent_of_the_mean_size": 11.8, "mean_absolute_difference_in_changes_between_members_as_percent_of_their_mean_size": 2.4}}}, {"quantity": "the largest rise on the whole way from the reactants to the products, any desorption included, in eV", "methods_and_checks": ["Plane-wave PAW DFT on slabs in the DFT code, with no zero-point terms. A learned potential proposed the structures, r²SCAN+rVV10 converged them, and any other method is a single point on those. This sort of step missed our check against measurements. Against 6 measured barriers to the desorption of H₂ from Si, Ge and diamond, and of HCl and HBr from Ge, with zero-point terms added and the lowest of our mechanisms for each, r²SCAN+rVV10 was off by 0.33 eV on average (15% of their mean size), and too high in 4. On the same structures the error was 0.34 eV (15%) in HSE06-D3(BJ), 0.43 eV (19%) in rev-vdW-DF2, 0.49 eV (21%) in RPBE. Of 8 differences over 0.3 eV between those cases, r²SCAN+rVV10 had the right sign in 8, and was off by 0.63 eV (39%) on average. Most of the references rest on desorption peaks with an assumed prefactor, and are uncertain by about 15%. The largest misses, on diamond, are each for one mechanism. RPBE has no dispersion term, so can put a state that dispersion binds, as it does a large adsorbed molecule, far too high. The methods' agreement is therefore also counted without it."], "members": [{"member": "Br* + H* → HBr(g), at two neighbouring top atoms (Ge–Br and Sn–H)", "note": "No saddle was found.", "r²SCAN+rVV10": 2.16, "HSE06-D3(BJ)": 2.25, "rev-vdW-DF2": 1.71, "RPBE": 1.36}, {"member": "CH₃* + H* → CH₄(g), at two neighbouring top atoms (Ge–CH₃ and Sn–H)", "r²SCAN+rVV10": 2.28, "HSE06-D3(BJ)": 2.42, "rev-vdW-DF2": 1.98, "RPBE": 2.06}, {"member": "Cl* + H* → HCl(g), at two neighbouring top atoms (Ge–Cl and Sn–H)", "note": "No saddle was found. Its own record lists a doubt. One of its states has partly filled levels, and so no true spin state.", "r²SCAN+rVV10": 1.97, "HSE06-D3(BJ)": 2.01, "rev-vdW-DF2": 1.53, "RPBE": 1.21}, {"member": "F* + H* → HF(g), at two neighbouring top atoms (Ge–F and Sn–H)", "r²SCAN+rVV10": 1.64, "HSE06-D3(BJ)": 1.68, "rev-vdW-DF2": 1.27, "RPBE": 1.36}, {"member": "H* + H* → H₂(g), at two neighbouring top atoms (Ge–H and Sn–H)", "r²SCAN+rVV10": 1.43, "HSE06-D3(BJ)": 1.59, "rev-vdW-DF2": 1.15, "RPBE": 1.23}, {"member": "I* + H* → HI(g), at two neighbouring top atoms (Ge–I and Sn–H)", "note": "No saddle was found.", "r²SCAN+rVV10": 2.3, "HSE06-D3(BJ)": 2.45, "rev-vdW-DF2": 1.84, "RPBE": 1.43}], "agreement": {"margin": 0.03, "all methods but RPBE": {"on_each_member's_sign": {"agree": 6, "disagree": 0}, "on_each_pair's_order": {"agree": 14, "disagree": 0, "too_close_to_tell": 1}}, "all methods": {"on_each_member's_sign": {"agree": 6, "disagree": 0}, "on_each_pair's_order": {"agree": 11, "disagree": 1, "too_close_to_tell": 3}}, "HSE06-D3(BJ) against r²SCAN+rVV10": {"on_each_member's_sign": {"agree": 6, "disagree": 0}, "on_each_pair's_order": {"agree": 14, "disagree": 0, "too_close_to_tell": 1}, "mean_difference": 0.103, "mean_absolute_difference_as_percent_of_the_mean_size": 5.3, "mean_absolute_difference_in_changes_between_members_as_percent_of_their_mean_size": 15.2}, "rev-vdW-DF2 against r²SCAN+rVV10": {"on_each_member's_sign": {"agree": 6, "disagree": 0}, "on_each_pair's_order": {"agree": 14, "disagree": 0, "too_close_to_tell": 1}, "mean_difference": -0.383, "mean_absolute_difference_as_percent_of_the_mean_size": 19.5, "mean_absolute_difference_in_changes_between_members_as_percent_of_their_mean_size": 22.0}, "RPBE against r²SCAN+rVV10": {"on_each_member's_sign": {"agree": 6, "disagree": 0}, "on_each_pair's_order": {"agree": 11, "disagree": 1, "too_close_to_tell": 3}, "mean_difference": -0.522, "mean_absolute_difference_as_percent_of_the_mean_size": 26.6, "mean_absolute_difference_in_changes_between_members_as_percent_of_their_mean_size": 86.2}}}, {"quantity": "the reaction energy, in eV", "methods_and_checks": ["Plane-wave PAW DFT on slabs in the DFT code, with no zero-point terms. A learned potential proposed the structures, r²SCAN+rVV10 converged them, and any other method is a single point on those. This sort of step missed our check against measurements. Against 6 measured barriers to the desorption of H₂ from Si, Ge and diamond, and of HCl and HBr from Ge, with zero-point terms added and the lowest of our mechanisms for each, r²SCAN+rVV10 was off by 0.33 eV on average (15% of their mean size), and too high in 4. On the same structures the error was 0.34 eV (15%) in HSE06-D3(BJ), 0.43 eV (19%) in rev-vdW-DF2, 0.49 eV (21%) in RPBE. Of 8 differences over 0.3 eV between those cases, r²SCAN+rVV10 had the right sign in 8, and was off by 0.63 eV (39%) on average. Most of the references rest on desorption peaks with an assumed prefactor, and are uncertain by about 15%. The largest misses, on diamond, are each for one mechanism. RPBE has no dispersion term, so can put a state that dispersion binds, as it does a large adsorbed molecule, far too high. The methods' agreement is therefore also counted without it."], "members": [{"member": "Br* + H* → HBr(g), at two neighbouring top atoms (Ge–Br and Sn–H)", "r²SCAN+rVV10": 2.16, "HSE06-D3(BJ)": 2.25, "rev-vdW-DF2": 1.71, "RPBE": 1.36}, {"member": "CH₃* + H* → CH₄(g), at two neighbouring top atoms (Ge–CH₃ and Sn–H)", "r²SCAN+rVV10": 0.88, "HSE06-D3(BJ)": 0.95, "rev-vdW-DF2": 0.46, "RPBE": 0.13}, {"member": "Cl* + H* → HCl(g), at two neighbouring top atoms (Ge–Cl and Sn–H)", "note": "Its own record lists a doubt. One of its states has partly filled levels, and so no true spin state.", "r²SCAN+rVV10": 1.97, "HSE06-D3(BJ)": 2.01, "rev-vdW-DF2": 1.53, "RPBE": 1.21}, {"member": "F* + H* → HF(g), at two neighbouring top atoms (Ge–F and Sn–H)", "r²SCAN+rVV10": 1.64, "HSE06-D3(BJ)": 1.52, "rev-vdW-DF2": 1.18, "RPBE": 0.97}, {"member": "H* + H* → H₂(g), at two neighbouring top atoms (Ge–H and Sn–H)", "r²SCAN+rVV10": 1.21, "HSE06-D3(BJ)": 1.28, "rev-vdW-DF2": 0.74, "RPBE": 0.63}, {"member": "I* + H* → HI(g), at two neighbouring top atoms (Ge–I and Sn–H)", "r²SCAN+rVV10": 2.3, "HSE06-D3(BJ)": 2.45, "rev-vdW-DF2": 1.84, "RPBE": 1.43}], "agreement": {"margin": 0.03, "all methods but RPBE": {"on_each_member's_sign": {"agree": 6, "disagree": 0}, "on_each_pair's_order": {"agree": 15, "disagree": 0}}, "all methods": {"on_each_member's_sign": {"agree": 6, "disagree": 0}, "on_each_pair's_order": {"agree": 15, "disagree": 0}}, "HSE06-D3(BJ) against r²SCAN+rVV10": {"on_each_member's_sign": {"agree": 6, "disagree": 0}, "on_each_pair's_order": {"agree": 15, "disagree": 0}, "mean_difference": 0.05, "mean_absolute_difference_as_percent_of_the_mean_size": 5.3, "mean_absolute_difference_in_changes_between_members_as_percent_of_their_mean_size": 14.6}, "rev-vdW-DF2 against r²SCAN+rVV10": {"on_each_member's_sign": {"agree": 6, "disagree": 0}, "on_each_pair's_order": {"agree": 15, "disagree": 0}, "mean_difference": -0.45, "mean_absolute_difference_as_percent_of_the_mean_size": 26.6, "mean_absolute_difference_in_changes_between_members_as_percent_of_their_mean_size": 3.1}, "RPBE against r²SCAN+rVV10": {"on_each_member's_sign": {"agree": 6, "disagree": 0}, "on_each_pair's_order": {"agree": 15, "disagree": 0}, "mean_difference": -0.738, "mean_absolute_difference_as_percent_of_the_mean_size": 43.6, "mean_absolute_difference_in_changes_between_members_as_percent_of_their_mean_size": 18.0}}}]}